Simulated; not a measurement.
{"formula": "NaHgCdF6", "space_group": "Pc", "property": "magnetic ground state among collinear orders", "method": {"name": "r²SCAN", "program": "dft", "known_error": "On insulators without a U in our tests, it told rightly whether a magnet has a net moment or is an antiferromagnet in 124 of 135, missed measured ordered moments by 0.4 μB on average, and gave an order to 9 of 22 that really have none. Its competing phases and elements may have used any of our builds. Put on one zero, their energies agreed within 0.13 meV per atom in nine of ten, but about one magnetic run in fifty ended in another state."}, "notes": ["The moments are spins alone, and a site's is that within a sphere whose radius is about 0.4 of its atom's shortest bond.", "A label such as F3 counts that element's sites, in the structure's order.", "The values with spin–orbit coupling rest on a further run, with no atom moved and the spins started along c. All the others leave it out."], "caution": "Some of these results are doubtful; see the notes after them.", "structure": {"cell": {"a": 3.93, "b": 5.386, "c": 12.144, "beta": 108.84}, "sites": [["Na", "2a", 0, 0.2407, 0], ["Hg", "2a", 0.3375, 0.2481, 0.335], ["Cd", "2a", 0.6336, 0.2605, 0.658], ["F", "2a", 0.117, 0.0629, 0.6551], ["F", "2a", 0.247, 0.4392, 0.1804], ["F", "2a", 0.4297, 0.0251, 0.4813], ["F", "2a", 0.5521, 0.49, 0.0094], ["F", "2a", 0.7493, 0.0074, 0.3189], ["F", "2a", 0.9143, 0.4977, 0.8329]], "relaxed_in": "r²SCAN", "starting_structure": "a calculated one from the Alexandria database"}, "values": {"magnetic_order": "antiferromagnetic", "kind_of_order_is_decided_in_this_method": false, "net_moment_μB_per_formula_unit": 0.0, "site_moments_μB": {"Hg": [0.31, -0.31], "F3": [0.16, -0.16], "F2": [0.16, -0.16], "F5": [0.16, -0.16], "F6": [0.15, -0.15]}, "with_spin_orbit": {"sizes_of_spin_moments_μB": {"Hg": 0.3, "F": {"from": 0.0, "to": 0.15}}}, "without_it_on_the_same_k_points": {"sizes_of_spin_moments_μB": {"Hg": 0.31, "F": {"from": 0.0, "to": 0.16}}}, "list_of_orders": [{"order": "the ground state's order (spins opposed in none of the Hg–Hg pairs at 3.93 Å, all at 5.39 Å and 2/3 at 6.65 Å)", "energy_meV_per_magnetic_atom": -0.2}, {"order": "parallel spins", "energy_meV_per_magnetic_atom": 0}, {"order": "spins opposed in none of the Hg–Hg pairs at 3.93 Å, none at 5.39 Å and 1/3 at 6.65 Å", "energy_meV_per_magnetic_atom": 0.2}, {"order": "spins opposed in none of the Hg–Hg pairs at 3.93 Å, none at 5.39 Å and 2/3 at 6.65 Å", "energy_meV_per_magnetic_atom": 0.4}, {"order": "spins opposed in all of the Hg–Hg pairs at 3.93 Å, none at 5.39 Å and 2/3 at 6.65 Å", "energy_meV_per_magnetic_atom": 1.4}]}, "ground_state": {"method": "r²SCAN", "program": "dft", "energy_above_hull_meV_per_atom": 54}, "notes_on_the_results": {"notes": ["By their coarse meshes of k-points, the list's energies can be several meV off.", "The crystal's relaxation began in space group P4_2nm with 18 atoms in the primitive cell, and didn't keep that symmetry.", "The magnetic order is undecided, since the lowest states are too close to rank with confidence. One of them has a net moment of 1.0 μB per formula unit, and the values are for another. Spins are parallel out to 3.93 Å, and opposed in all of the Hg–Hg pairs at 5.39 Å and in 2/3 at 6.65 Å. The spins form (010) layers 2.7 Å apart, two up and two down. In the usual tetragonal axes of the undistorted crystal, they are (100) layers.", "This is the lowest state found from 26 collinear starts. The list's distances and energies, per Hg, are from rougher runs with fewer k-points, on one structure close to the final one. With the two compared states relaxed and with the full k-points, this state lies 0.2 meV per Hg below parallel spins. The gap depends on the order: in r²SCAN and on the same k-points, another state, with a net moment of 1.0 μB per formula unit, has a gap that is 0.13 eV narrower. The list leaves out further states, from +1.6 up.", "Parallel spins gain 217 meV per Hg by a distortion that changes the crystal's symmetry, to which an opposed order led, and the comparison allows for that.", "At its size, the gap in r²SCAN is typically 20 to 40% too narrow, by our tests, and can be under half the real one."]}}